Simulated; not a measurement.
{"formula": "ZnFe2(PO4)2", "space_group": "C2/c", "property": "effective masses", "method": {"name": "r²SCAN+U without spin–orbit coupling or phonons, as the bare bands' conductivity masses, averaged over each edge's carriers at 300 K", "program": "The DFT code and BoltzTraP2 26.3.1"}, "notes": ["A carrier's mass is the harmonic mean over directions.", "The distance to the next band is the least at one k-point, among the states within 0.1 eV of the edge.", "The masses are averaged over magnetic domains.", "The moments are held in their order, which a real crystal may have lost at 300 K. Another order, even of nearly the same energy, can halve or double a heavy mass.", "Values are capped at 50 mₑ. A heavier mass is only rough, and the interpolation's noise can make it far too light.", "These masses can depend strongly on the U, and with the same U two codes differed by a quarter in one of our tests. Real carriers in such a crystal may hop as small polarons, which are left out.", "The remaining notes are on the crystal's structure and ground state.", "In our tests on oxides, the gap in r²SCAN with a U missed measured ones by 0.5 eV on average, and was about as often too wide as too narrow.", "r²SCAN+U can choose the wrong magnetic order, or give one to a crystal that really has none."], "caution": "Some of these results are doubtful; see the notes after them.", "values": {"electron_mass_mₑ": 0.78, "electron_masses_by_direction_mₑ": {"at 7° from [10−1]": 0.73, "at 11° from [101]": 0.78, "along b": 0.86}, "electron_density_of_states_mass_mₑ": 0.71, "effective_density_of_conduction_states_at_300_K_per_cm3": 1.5e+19, "distance_to_the_next_conduction_band_of_its_spin_eV": 0.17, "hole_mass_mₑ": "over 50", "hole_masses_by_direction_mₑ": {"along a": "over 50", "along b": "over 50", "normal to the ab plane": "over 50"}, "hole_density_of_states_mass_mₑ": 23, "effective_density_of_valence_states_at_300_K_per_cm3": 2.8e+21, "distance_to_the_next_valence_band_of_its_spin_eV": 0.0}, "structure": {"cell": {"a": 16.097, "b": 4.821, "c": 17.032, "beta": 117.88}, "sites": [["Zn", "8f", 0.2383, 0.0714, 0.1621], ["Fe", "4a", 0, 0, 0], ["Fe", "4e", 0, 0.6913, 0.25], ["Fe", "8f", 0.1245, 0.4447, 0.9609], ["P", "8f", 0.1008, 0.4753, 0.6345], ["P", "8f", 0.1604, 0.0566, 0.3811], ["O", "8f", 0.0126, 0.4806, 0.6485], ["O", "8f", 0.0748, 0.3409, 0.0519], ["O", "8f", 0.1062, 0.0504, 0.7864], ["O", "8f", 0.1098, 0.0071, 0.4378], ["O", "8f", 0.1199, 0.1792, 0.6129], ["O", "8f", 0.1784, 0.3746, 0.3821], ["O", "8f", 0.1883, 0.403, 0.2133], ["O", "8f", 0.2444, 0.3996, 0.077]], "relaxed_in": "r²SCAN+U (U = 2.5 eV on Fe)", "starting_structure": "a calculated one from the Materials Project"}, "ground_state": {"method": "r²SCAN+U", "program": "dft", "energy_above_hull_meV_per_atom": 37, "magnetic_order": "antiferromagnetic"}, "notes_on_the_results": {"notes": ["Holes: 770 mₑ along a, 6300 along b and 6800 normal to the ab plane, with a harmonic mean of 1900. Their density-of-states mass, with all bands and valleys, is 23.2 mₑ. Two bands of one spin meet at the edge, to within 5 meV.", "The magnetic cell is twice as large as the crystal's primitive cell. That folds the bands, so the next band can be the same one, brought from another wavevector.", "The remaining notes are on the crystal's structure and ground state.", "The crystal's relaxation began in space group C2 with 52 atoms in the primitive cell, and ended within 0.03 Å of the higher symmetry of space group C2/c."], "on_the_method": {"known_error": "We have no test on magnets or on bands as narrow as its holes', whose masses depend strongly on the functional and the U, and whose real carriers often hop as small polarons."}}, "run_times": {"this_property": ["r²SCAN+U single point with band energies, 8 runs (104 atoms, 50 k-points, spin-polarised): from 6.7 min (bands at 31 k-points) to 23 min (bands at 160 k-points) on 16 vCPUs, summing to 2.0 h.", "BoltzTraP2, band interpolation and Boltzmann transport (104 atoms, 18 bands, 240 irreducible k-points): 25 s on 4 vCPUs (AMD EPYC).", "Together these used 32 vCPU-hours."]}}